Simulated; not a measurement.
{"formula": "NiIr3Si2", "space_group": "P-4m2", "property": "orbital make-up of the electronic states", "method": {"name": "r²SCAN, with Löwdin's projections of the states", "program": "our DFT code", "known_error": "In our tests on 61 crystals, our DFT code and VASP agreed within 0.05 eV on a centre and 1 point on a share nine times in ten, but another choice of orbitals often changes a share by 10 to 60% of itself, and typically moves a centre by 0.1 eV, or by 0.3 for an early metal's d and 0.7 for a metal's p."}, "notes": ["Our DFT code projects the states on free atoms' orbitals, made orthogonal by Löwdin's method, and our own script averages over energy, so counts and shares are approximate.", "A shell's centre is the mean energy of the middle 80% of its filled states, over all its element's atoms, and its marks are the means around their 10% and 90% points. Its count includes its share of the bonds, so a formally empty shell has one too.", "Energies are from the Fermi level, and states are counted down to −12 eV, or −17 for Si 3p. A shell may have gaps between its marks, so its centre is a mean and needn't be a level. Weight in a distant band can pull a mark far out, and the centre too.", "Densities of states are of both spins, and are converged to about 5%, except beside narrow peaks and in dips. Those at the Fermi level are averaged over about 0.1 eV, so beside a steep edge they take in its tail.", "The rest of the states lies in shells that aren't named, such as most elements' outer s, or in no orbital, as between the atoms. Most metals' empty p shells aren't projected on, so their neighbours' counts and shares take in part of that weight.", "These states are calculated without spin–orbit coupling, which would split Ir 5d."], "structure": {"cell": {"a": 3.913, "c": 5.553}, "sites": [["Ni", "1a", 0, 0, 0], ["Ir", "1b", 0.5, 0.5, 0], ["Ir", "1c", 0.5, 0.5, 0.5], ["Ir", "1d", 0, 0, 0.5], ["Si", "2g", 0, 0.5, 0.248]], "relaxed_in": "r²SCAN", "starting_structure": "a calculated one from the Open Quantum Materials Database"}, "values": {"filled_shells": {"Ni 3d": {"electrons_per_atom": 8.9, "centre_eV": -1.84, "lower_mark_eV": -3.8, "upper_mark_eV": -0.8}, "Ir 5d": {"electrons_per_atom": 8.1, "centre_eV": -3.06, "lower_mark_eV": -6.0, "upper_mark_eV": -0.7}, "Si 3p": {"electrons_per_atom": 2.8, "centre_eV": -4.85, "lower_mark_eV": -6.8, "upper_mark_eV": -2.0}}, "states_at_the_fermi_level_per_eV_per_atom": 0.54, "mean_states_per_eV_per_atom_in_ranges_from_the_fermi_level": {"−1.5 to 0 eV": 1.13, "−0.3 to 0 eV": 0.66, "0 to 0.3 eV": 0.48, "0 to 1.5 eV": 0.3}, "shares_at_the_fermi_level_percent": {"Ir 5d": 62, "Ni 3d": 14, "Si 3p": 11, "the rest": 14}, "states_at_the_fermi_level_per_eV_per_atom_of_its_element": {"Ni 3d": 0.43, "Ir 5d": 0.66, "Si 3p": 0.17}}, "ground_state": {"method": "r²SCAN", "program": "our DFT code", "energy_above_hull_meV_per_atom": 34, "magnetic_order": "none"}, "notes_on_the_results": {"notes": ["Within 1.5 eV of the Fermi level the density of states, per eV and atom and averaged over about 0.1 eV, is highest (1.87) at the lower end of that range. Within 1.5 eV of the Fermi level it is lowest (0.21) at +1.05 eV."]}, "run_times": {"this_property": ["Our DFT code, r²SCAN single point with density of states (6 atoms, 567 k-points, 3,468-point k-mesh for the density of states): 55 s on 4 vCPUs (AMD EPYC)."]}}